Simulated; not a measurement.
{"formula": "Nd2Ni2In", "space_group": "P4/mbm", "property": "plasma frequency and Fermi velocity", "method": {"name": "r²SCAN", "program": "Our DFT code and BoltzTraP2 26.3.1", "known_error": "In our tests on 28 metals, its plasma frequencies missed the measured ones by 13% in the median and were mostly too high, most of all in the magnets Fe and FeSn, at 1.7 and 2.6 times the measured."}, "notes": ["BoltzTraP2 interpolated the bands from 2835 irreducible k-points. The sums over the Fermi surface are at 300 K, without spin–orbit coupling. The plasma frequency is Drude's, unscreened. All electrons are taken to have one mean free path λ, which isn't calculated. Correlations that make electrons heavier are left out.", "The remaining notes are on the crystal's structure and ground state.", "A real form can lie above another if it is made at high pressure or temperature. DFT can also misrank two forms, as r²SCAN puts rutile above anatase, and hcp Co above bcc.", "Nd is calculated as trivalent, with its 4f electrons held in the core, so their moment and levels are left out. Its PAW file is pslibrary's, regenerated with an added f projector that was set by agreement with VASP."], "structure": {"cell": {"a": 7.507, "c": 3.815}, "sites": [["Nd", "4g", 0.1785, 0.6785, 0], ["Ni", "4h", 0.3844, 0.8844, 0.5], ["In", "2b", 0, 0, 0.5]], "relaxed_in": "r²SCAN", "starting_structure": "a calculated one from the Materials Project"}, "values": {"plasma_frequency_eV": 3.63, "rms_fermi_velocity_1e5_m_per_s": 4.16, "resistivity_times_mean_free_path_1e-16_ohm_m2": 16.4, "lowest_plasma_frequency_eV": 3.31, "highest_plasma_frequency_eV": 4.2, "resistivity_times_mean_free_path_along_best_axis_1e-16_ohm_m2": 13.3, "resistivity_times_mean_free_path_along_worst_axis_1e-16_ohm_m2": 18.6}, "ground_state": {"method": "r²SCAN", "program": "our DFT code", "energy_above_hull_meV_per_atom": 25, "magnetic_order_without_4f_moments": "none"}, "notes_on_the_results": {"notes": ["The plasma frequency is 3.31 eV in the ab plane and 4.20 along c, with a root mean square of 3.63. On their own k-mesh, these sums have 0.63 states per eV and atom at the Fermi level.", "The resistivity times λ is 18.6 × 10⁻¹⁶ Ω m² in the ab plane and 13.3 along c, with a harmonic mean of 16.4.", "The remaining notes are on the crystal's structure and ground state.", "The crystal's relaxation began in space group Pbam with 10 atoms in the primitive cell, and ended within 0.03 Å of the higher symmetry of space group P4/mbm.", "The crystal lies 25 meV per atom above another structure of this formula, one built by analogy with a form of Sm₂Ni₂In, in space group Cmmm."]}, "run_times": {"this_property": ["Our DFT code, r²SCAN single point with band energies, 11 runs (10 atoms, 224 k-points): from 11 s (bands at 72 k-points) to 29 s (bands at 1,127 k-points) on 16 vCPUs (AMD EPYC), summing to 3.5 min.", "BoltzTraP2, band interpolation and Boltzmann transport, 5 runs (10 atoms): from 3 s (8 bands, 72 irreducible k-points) to 46 s (10 bands, 2,835 irreducible k-points) on 4 vCPUs (AMD EPYC), summing to 65 s.", "Together these used 61 vCPU-minutes."]}}